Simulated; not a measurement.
{"formula": "K4NpPu3O8", "space_group": "R-3m", "property": "magnetic ground state among collinear orders", "method": {"name": "r²SCAN+U (U = 1 eV on Np and 1 eV on Pu)", "program": "dft", "known_error": "Our tests don't give its error for the magnetic order of a compound of Np or Pu, and it can choose the wrong order, or give one to a crystal that really has none."}, "notes": ["The moments are spins alone, and a site's is that within a sphere whose radius is about 0.4 of its atom's shortest bond.", "A label such as O2 counts that element's sites, in the structure's order.", "The values with spin–orbit coupling rest on a further run, with no atom moved and the spins started along c. All the others leave it out. A small change in an actinide's spin doesn't show that the coupling matters little.", "The moments on neptunium and plutonium are the spins alone, without the orbital moment, which opposes the spin and is usually as large or larger. The real moments on neptunium and plutonium, and their order, may be quite different, or they may vanish. With five 5f electrons plutonium's real moment is about 1 μB at most, and with six it is zero, so a larger spin here doesn't mean a larger real moment.", "With spin–orbit coupling a gap in r²SCAN+U is usually too narrow, so it needn't be nearer the real one than the gap without."], "caution": "Some of these results are doubtful; see the notes after them.", "values": {"magnetic_order": "ferrimagnetic", "kind_of_order_is_decided_in_this_method": false, "net_moment_μB_per_formula_unit": 9.0, "magnetisation_T": 0.37, "site_moments_μB": {"Np": 3.37, "Pu": [4.43, -4.39], "O2": [-0.01, -0.05]}, "with_spin_orbit": {"sizes_of_spin_moments_μB": {"Np": 3.24, "Pu": 4.25}, "net_spin_moment_μB_per_formula_unit": 8.73}, "without_it_on_the_same_k_points": {"sizes_of_spin_moments_μB": {"Np": 3.37, "Pu": 4.42}, "net_spin_moment_μB_per_formula_unit": 9.0}}, "structure": {"cell": {"a": 7.223, "c": 18.633}, "sites": [["K", "3a", 0, 0, 0], ["K", "9e", 0.5, 0, 0], ["Np", "3b", 0, 0, 0.5], ["Pu", "9d", 0.5, 0, 0.5], ["O", "6c", 0, 0, 0.2299], ["O", "18h", 0.1668, 0.8332, 0.564]], "relaxed_in": "r²SCAN+U (U = 1 eV on Np and 1 eV on Pu)", "starting_structure": "a calculated one from the Alexandria database"}, "ground_state": {"method": "r²SCAN+U", "program": "dft", "energy_above_hull_meV_per_atom": 13}, "notes_on_the_results": {"notes": ["By their coarse meshes of k-points, the list's energies can be several meV off.", "The magnetic order is undecided, since the lowest states are too close to rank with confidence. One of them has opposed spins and no net moment, and the values are for another. Spins are opposed in 1/3 of the Np–Pu pairs at 3.61 Å and in 2/3 of the Pu–Pu pairs at 3.61 Å.", "This is the lowest state found from nine collinear starts. The list's distances and energies, per Np or Pu atom, are from rougher runs with fewer k-points, on the structure relaxed from parallel spins. With the two compared states relaxed and with the full k-points, this state lies 9.9 meV per Np or Pu atom below parallel spins. The gap depends on the order: in r²SCAN+U and on the same k-points, another state, with opposed spins and no net moment, has a gap that is 0.13 eV wider. The list leaves out further states, from 0.0 up.", "An order of the f orbitals strains the crystal by up to 0.3%, which is averaged out in the structure that is given.", "The electrons with a U may settle in several states, and this is the lowest that a search found in this cell. The orbitals with a U have less symmetry than the starting structure, and the atoms were free to follow."]}}